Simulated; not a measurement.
{"formula": "SrTiN2", "space_group": "P4/nmm", "property": "spin–orbit splittings at the band edges", "method": {"name": "r²SCAN with spin–orbit coupling", "program": "dft", "known_error": "In our tests on 11 semiconductors with no atom heavier than tellurium, r²SCAN's split-off energies were typically 5% under the measured ones (in Carrier and Wei, arXiv:cond-mat/0403409), while its gaps are usually too narrow, and its spin splittings have had only one test against measurement (Sakano et al., arXiv:1205.3005)."}, "notes": ["The bands, and so the gap, were made self-consistent with spin–orbit coupling, with no atom moved.", "The crystal has an inversion, which with time reversal keeps every level twofold, so no band's spins are split.", "The remaining notes are on the crystal's structure and ground state.", "The gap in r²SCAN is typically 20 to 30% too narrow, by our tests."], "values": {"r²SCAN_gap_without_the_coupling_eV": 1.18, "r²SCAN_gap_with_the_coupling_eV": 1.16, "valence_top_at": "Γ", "conduction_bottom_at": "Γ", "valence_spin_splitting_meV": 0, "valence_spin_splitting_coefficient_α_eV_Å": 0, "conduction_spin_splitting_meV": 0, "conduction_spin_splitting_coefficient_α_eV_Å": 0}, "measured": ["Measured: band gap 1.63 eV (polycrystal, optical absorption edge)."], "structure": {"origin_choice": 2, "cell": {"a": 3.879, "c": 7.706}, "sites": [["Sr", "2c", 0.25, 0.25, 0.3382], ["Ti", "2c", 0.25, 0.25, 0.9132], ["N", "2a", 0.75, 0.25, 0], ["N", "2c", 0.25, 0.25, 0.6765]], "relaxed_in": "r²SCAN", "starting_structure": "a calculated one from the Materials Project"}, "ground_state": {"method": "r²SCAN", "program": "dft", "energy_above_hull_meV_per_atom": 0, "magnetic_order": "none"}, "notes_on_the_results": {"notes": ["Without the coupling, neither edge is a threefold level that lies clear of the other bands, so no split-off energy is given."]}, "run_times": {"this_property": ["r²SCAN+SOC single point with band energies (8 atoms, 72 k-points, with a search for the band edges): 17 s on 16 vCPUs (AMD EPYC)."]}}